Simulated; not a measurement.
{"formula": "MgZnNiF6", "space_group": "P-31c", "property": "effective masses", "method": {"name": "r²SCAN+U without spin–orbit coupling or phonons, as the bare bands' conductivity masses, averaged over each edge's carriers at 300 K", "program": "The DFT code and BoltzTraP2 26.3.1"}, "notes": ["A carrier's mass is the harmonic mean over directions.", "The distance to the next band is the least at one k-point, among the states within 0.1 eV of the edge.", "The moments are held in their order, which a real crystal may have lost at 300 K. Another order, even of nearly the same energy, can halve or double a heavy mass.", "Values are capped at 50 mₑ. A heavier mass is only rough, and the interpolation's noise can make it far too light.", "These masses can depend strongly on the U, and with the same U two codes differed by a quarter in one of our tests. Real carriers in such a crystal may hop as small polarons, which are left out.", "Coordinates of k are in the reciprocal axes of the conventional cell.", "The remaining notes are on the crystal's structure and ground state.", "In our tests on five chlorides and bromides, the gap in r²SCAN with a U was up to 1.5 eV too narrow. We have tested no fluoride, whose gap may be several eV too narrow.", "r²SCAN+U can choose the wrong magnetic order, or give one to a crystal that really has none."], "caution": "Some of these results are doubtful; see the notes after them.", "structure": {"cell": {"a": 5.09, "c": 8.765}, "sites": [["Mg", "2c", "1/3", "2/3", 0.25], ["Zn", "2d", "2/3", "1/3", 0.25], ["Ni", "2b", 0, 0, 0], ["F", "12i", 0.0068, 0.3361, 0.1286]], "relaxed_in": "r²SCAN+U (U = 2.4 eV on Ni)", "starting_structure": "a calculated one from the Alexandria database"}, "values": {"electron_mass_mₑ": 40, "electron_masses_by_direction_mₑ": {"in the ab plane": 34, "along c": "over 50"}, "electron_density_of_states_mass_mₑ": 33, "effective_density_of_conduction_states_at_300_K_per_cm3": 4.8e+21, "conduction_bottom_at": "near k = (0.4, −0.12, 0.35)", "distance_to_the_next_conduction_band_of_its_spin_eV": 0.01, "hole_mass_mₑ": 7.9, "hole_masses_by_direction_mₑ": {"in the ab plane": 9.6, "along c": 5.8}, "hole_density_of_states_mass_mₑ": 17, "effective_density_of_valence_states_at_300_K_per_cm3": 1.7e+21, "valence_top_at": "Γ", "distance_to_the_next_valence_band_of_its_spin_eV": 0.0}, "ground_state": {"method": "r²SCAN+U", "program": "dft", "energy_above_hull_meV_per_atom": 41, "magnetic_order": "antiferromagnetic"}, "notes_on_the_results": {"notes": ["The conduction band comes within 0.02 eV of its bottom at a point near k = (0.42, −0.13, 0.33) too.", "Electrons, whose edge lies at a point near k = (0.4, −0.12, 0.35): 34.1 mₑ in the ab plane and 65 along c, with a harmonic mean of 40.5. Their band comes within 0.02 eV of that edge at a point near k = (0.42, −0.13, 0.33). Their density-of-states mass, with all bands and valleys, is 33.1 mₑ. At the edge's own wavevector, the next band of its spin lies 0.09 eV higher. Among the states within 0.1 eV of the edge, that vertical distance falls to about 0.01 eV.", "Two bands of one spin meet at the valence top.", "HSE06 puts the conduction bottom at Γ, so the electrons' masses may differ from these.", "HSE06 puts the valence top at M, so the holes' masses may differ from these."], "on_the_method": {"known_error": "We have no test on magnets or on bands as narrow as its electrons' and holes', whose masses depend strongly on the functional and the U, and whose real carriers often hop as small polarons."}}, "run_times": {"this_property": ["r²SCAN+U single point with band energies, 6 runs (18 atoms, 320 k-points, spin-polarised): from 15 s (bands at 1 k-point) to 76 s (bands at 320 k-points) on 16 vCPUs, summing to 3.4 min.", "BoltzTraP2, band interpolation and Boltzmann transport (18 atoms, 16 bands, 423 irreducible k-points): 10 s on 4 vCPUs (AMD EPYC).", "Together these used 56 vCPU-minutes."]}}